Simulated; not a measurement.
{"formula": "Y7RuS5", "space_group": "Cmc2_1", "property": "electric field gradients and quadrupole couplings", "method": {"name": "r²SCAN", "program": "dft", "known_error": "In our tests on 74 crystals, 83 quadrupole couplings of various elements lay typically 10% from the measured ones, and within 25% four times in five, though small ones can be far off."}, "notes": ["The gradients are for atoms at rest. Vzz is the tensor's principal value of largest size. A coupling is the size of eQVzz/h, for the isotope's tabulated quadrupole moment Q (Stone, IAEA, INDC(NDS)-0833, 2021). A site's number counts its element's sites in the structure's order."], "caution": "Some of these results are doubtful; see the notes after them.", "structure": {"cell": {"a": 3.855, "b": 12.867, "c": 23.615}, "sites": [["Y", "4a", 0, 0.0398, 0], ["Y", "4a", 0, 0.1312, 0.2831], ["Y", "4a", 0, 0.1446, 0.7121], ["Y", "4a", 0, 0.2984, 0.0699], ["Y", "4a", 0, 0.3107, 0.9289], ["Y", "4a", 0, 0.3989, 0.3671], ["Y", "4a", 0, 0.4176, 0.6399], ["Ru", "4a", 0, 0.308, 0.4907], ["S", "4a", 0, 0.0452, 0.3885], ["S", "4a", 0, 0.0567, 0.6076], ["S", "4a", 0, 0.218, 0.1776], ["S", "4a", 0, 0.231, 0.8196], ["S", "4a", 0, 0.4911, 0.2507]], "relaxed_in": "r²SCAN", "starting_structure": "a calculated one from the Alexandria database"}, "values": {"sites": {"Y1": {"Vzz_1e21_V_per_m2": 1.6, "asymmetry": 0.76}, "Y2": {"Vzz_1e21_V_per_m2": -1.28, "asymmetry": 0.24}, "Y3": {"Vzz_1e21_V_per_m2": -1.07, "asymmetry": 0.36}, "Y4": {"Vzz_1e21_V_per_m2": 4.77, "asymmetry": 0.69}, "Y5": {"Vzz_1e21_V_per_m2": 4.53, "asymmetry": 0.51}, "Y6": {"Vzz_1e21_V_per_m2": -1.31, "asymmetry": 0.27}, "Y7": {"Vzz_1e21_V_per_m2": 1.28, "asymmetry": 0.23}, "Ru": {"Vzz_1e21_V_per_m2": -12.4, "asymmetry": 0.14, "isotope": "101Ru", "quadrupole_coupling_size_MHz": 138, "highest_NQR_line_MHz": 41.2}, "S1": {"Vzz_1e21_V_per_m2": 0.32, "asymmetry": 0.88, "Vzz_axis": "along a", "isotope": "33S", "quadrupole_coupling_size_MHz": 0.532, "highest_NQR_line_MHz": 0.299}, "S2": {"Vzz_1e21_V_per_m2": -0.52, "asymmetry": 0.04, "Vzz_axis": "along c", "isotope": "33S", "quadrupole_coupling_size_MHz": 0.875, "highest_NQR_line_MHz": 0.438}, "S3": {"Vzz_1e21_V_per_m2": -0.32, "asymmetry": 0.99, "isotope": "33S", "quadrupole_coupling_size_MHz": 0.533, "highest_NQR_line_MHz": 0.307}, "S4": {"Vzz_1e21_V_per_m2": 0.55, "asymmetry": 0.3, "Vzz_axis": "at 50° to its shortest bond (to Y)", "isotope": "33S", "quadrupole_coupling_size_MHz": 0.924, "highest_NQR_line_MHz": 0.469}, "S5": {"Vzz_1e21_V_per_m2": 1.57, "asymmetry": 0.3, "Vzz_axis": "towards a neighbouring Y", "isotope": "33S", "quadrupole_coupling_size_MHz": 2.64, "highest_NQR_line_MHz": 1.34}}}, "ground_state": {"method": "r²SCAN", "program": "dft", "energy_above_hull_meV_per_atom": 4, "magnetic_order": "none"}, "notes_on_the_results": {"notes": ["At S2, a coarser mesh of k-points changes the gradient by 5%.", "At S3, a coarser mesh of k-points changes the gradient by 12%.", "By Löwdin's projections, S2's p orbital along the axis of Vzz holds 1.58 electrons, and the two across it 1.57 each on average; S4's p orbital along the axis of Vzz holds 1.57 electrons, and the two across it 1.59 each on average; S5's p orbital along the axis of Vzz holds 1.58 electrons, and the two across it 1.59 each on average. These counts move charge from anions to cations, so they compare only between sites with like neighbours, and to about 0.03 electron. In our tests an imbalance of under 0.2 electron followed the gradient poorly.", "At Y1, Y2, Y3, Y4, Y5, Y6, Y7 and Ru, a coarser mesh of k-points may change the gradient by up to a quarter, or by 0.04 × 10²¹ V/m² where it is small.", "Where the asymmetry is near 1, Vzz's sign and axis say little."]}, "run_times": {"this_property": ["r²SCAN single point with electric field gradients, 2 runs (26 atoms): 28 s (96 k-points) and 52 s (216 k-points) on 16 vCPUs (AMD EPYC).", "r²SCAN single point (26 atoms, 216 k-points): 47 s on 16 vCPUs (AMD EPYC).", "Together these used 34 vCPU-minutes."]}}